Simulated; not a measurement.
{"formula": "AuInTe2", "space_group": "P-4m2", "property": "band gap", "method": {"name": "HSE06, without phonons or spin–orbit coupling, but for the values that name the coupling", "program": "dft", "known_error": "In our tests HSE06 closed several narrow gaps, of up to 0.3 eV, and an optical one of 0.75 eV. A zero can also be false where the real crystal has a lower symmetry."}, "notes": ["The calculation keeps the crystal's symmetry, so it could miss a gap that needs orbitals or charges to order, or atoms to pair."], "caution": "The crystal's structure or ground state is in some doubt; see the notes after the results.", "structure": {"cell": {"a": 4.529, "c": 6.392}, "sites": [["Au", "1a", 0, 0, 0], ["In", "1c", 0.5, 0.5, 0.5], ["Te", "2g", 0, 0.5, 0.2352]], "relaxed_in": "r²SCAN+rVV10", "starting_structure": "a calculated one from the Alexandria database"}, "values": {"band_gap_eV": 0.0, "band_gap_with_spin_orbit_eV": 0.0}, "ground_state": {"method": "r²SCAN+rVV10", "program": "dft", "energy_above_hull_meV_per_atom": 46, "band_gap_eV": 0.0, "band_gap_with_spin_orbit_eV": 0.0, "magnetic_order": "none"}, "notes_on_the_results": {"notes": ["The bands touch, cross or nearly do, so any gap is under 0.05 eV.", "The band edges aren't followed once the gap has closed, so how far the bands overlap or have crossed is unknown.", "When HSE06 is made self-consistent with spin–orbit coupling, any gap is still under 0.05 eV.", "The remaining notes are on the crystal's structure and ground state.", "Another structure of this formula, one from OQMD in space group I-42m, lies 38 meV per atom below the crystal.", "The ground state's bands, in r²SCAN+rVV10, touch or overlap only slightly, and that functional can close a real gap."]}, "run_times": {"this_property": ["HSE06 single point with band energies (4 atoms, 108 k-points, bands at 2 k-points): 10 s on 16 vCPUs (AMD EPYC).", "HSE06+SOC single point with band energies (4 atoms, 108 k-points, bands at 1 k-point): 2.0 min on 16 vCPUs (Intel Xeon).", "Together these used 35 vCPU-minutes."]}}